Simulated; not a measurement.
{"formula": "CsOsC3O3Cl3", "space_group": "P2_1/c", "property": "elastic stiffness", "method": {"name": "r²SCAN, from the stresses under strains of about 1% with the atoms relaxed, at 0 K", "program": "dft", "known_error": "In our tests of r²SCAN on semiconductors and insulators without moments, the bulk modulus was typically 6% from the measured one (167 crystals), and the shear modulus 4%, mostly too high (57)."}, "notes": ["The constants are the independent ones, in Voigt's notation, with x along a and y in the plane of a and b.", "The first three moduli are a polycrystal's, as Hill's means of Reuss's and Voigt's bounds, and they give the sound speeds and the Debye temperature. The hydrostatic bulk modulus is a single crystal's, in the limit of zero pressure. The minimum conductivity is Cahill's estimate of what vibrations alone would carry in the same solid fully disordered, at high temperature, and isn't the crystal's.", "An elastically stable crystal can still have unstable vibrations.", "The values leave out spin–orbit coupling.", "The remaining notes are on the crystal's structure and ground state.", "The gap in r²SCAN is typically 20 to 30% too narrow, by our tests.", "With spin–orbit coupling a gap in r²SCAN is usually too narrow, so it needn't be nearer the real one than the gap without."], "caution": "The crystal's structure or ground state is in some doubt; see the notes after the results.", "values": {"bulk_modulus_GPa": 7.4, "shear_modulus_GPa": 3.5, "young_modulus_GPa": 9.1, "poisson_ratio": 0.29, "elastically_stable": true, "elastic_constants_GPa": {"C11": 12.8, "C12": 4.6, "C13": 5.0, "C22": 9.2, "C23": 6.4, "C33": 16.4, "C44": 4.8, "C55": 3.9, "C66": 3.6, "C15": 3.1, "C25": -0.5, "C35": 2.2, "C46": -0.2}, "density_g_per_cm3": 3.26, "hydrostatic_bulk_modulus_GPa": 6.9, "bulk_modulus_bounds_GPa": [6.9, 7.8], "shear_modulus_bounds_GPa": [3.1, 4.0], "universal_anisotropy_index": 1.5, "bulk_over_shear_modulus": 2.09, "young_moduli_along_x_y_z_GPa": [7.6, 4.9, 10.3], "linear_compressibilities_along_x_y_z_per_TPa": [61.1, 55.2, 28.6], "longitudinal_sound_speed_km_per_s": 1.92, "transverse_sound_speed_km_per_s": 1.04, "mean_sound_speed_km_per_s": 1.16, "debye_temperature_K": 120, "minimum_lattice_thermal_conductivity_W_per_m_K": 0.27}, "structure": {"cell": {"a": 9.991, "b": 9.398, "c": 11.147, "beta": 90.22}, "sites": [["Cs", "4e", 0.1215, 0.2495, 0.043], ["Os", "4e", 0.2943, 0.6193, 0.7885], ["C", "4e", 0.2739, 0.6813, 0.2909], ["C", "4e", 0.3696, 0.622, 0.6339], ["C", "4e", 0.4635, 0.6275, 0.8632], ["O", "4e", 0.2625, 0.5604, 0.2954], ["O", "4e", 0.4166, 0.6208, 0.5406], ["O", "4e", 0.4351, 0.1276, 0.5894], ["Cl", "4e", 0.0694, 0.5873, 0.7046], ["Cl", "4e", 0.1932, 0.6066, 0.9872], ["Cl", "4e", 0.3154, 0.1404, 0.2917]], "relaxed_in": "r²SCAN", "starting_structure": "a measured one from the Crystallography Open Database"}, "ground_state": {"method": "r²SCAN", "program": "dft", "energy_above_hull_meV_per_atom": 6, "magnetic_order": "none"}, "notes_on_the_results": {"notes": ["The remaining notes are on the crystal's structure and ground state.", "The ground state's band edges weren't searched for again with spin–orbit coupling, so its gap with that may be too wide."]}, "run_times": {"this_property": ["r²SCAN relaxation in a fixed cell for the elastic constants, 9 runs (44 atoms, 3×3×3 k-mesh): from 35 s (3 steps) to 89 s (7 steps) on 16 vCPUs, summing to 9.4 min."]}}